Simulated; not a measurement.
{"formula": "GaRhF6", "space_group": "R-3", "property": "infrared spectrum", "method": {"name": "r²SCAN, from the harmonic vibrations at Γ and the Born charges", "program": "dft", "known_error": "In our tests of r²SCAN on 200 measured infrared and Raman lines of 41 crystals, half of the frequencies were within 1.6% and nine in ten within 7%, soft ones worst, but no intensity was compared with a measurement."}, "notes": ["By symmetry, the optical modes are 3Ag + 3Eg, seen in Raman spectra alone; and 4Au + 4Eu, seen in infrared spectra alone.", "Only a few kinds of bond are examined in naming a mode's motion, so it may also stretch others.", "The lines are at their harmonic, transverse frequencies. Stability away from Γ wasn't calculated. Intensities are areas, averaged over directions and for a mole of the formula as it's written. A relative one has the largest as 100, and is null where symmetry forbids the line. Brackets give the direction of the field that is absorbed. Only the main shares of the kinetic energy are given.", "The remaining notes are on the crystal's structure and ground state.", "In our tests on compounds of Rh, Ir, Pd, Pt or Au with oxygen or a halogen, the gap in r²SCAN was typically 30 to 50% narrower than HSE06's, which may itself be too wide."], "structure": {"cell": {"a": 4.899, "c": 13.388}, "sites": [["Ga", "3a", 0, 0, 0], ["Rh", "3b", 0, 0, 0.5], ["F", "18f", 0.009, 0.3591, 0.7478]], "relaxed_in": "r²SCAN", "starting_structure": "a calculated one, made by putting other elements into a structure from the Materials Project or the Crystallography Open Database and relaxing it with the learned potential PET-OMat"}, "values": {"infrared_active_lines": 8, "strongest_line_cm-1": 548, "its_intensity_km_per_mol": 1057, "total_intensity_km_per_mol": 2390, "highest_polar_longitudinal_frequency_cm-1": 650, "lines": [{"frequency_cm-1": 168, "symmetry": "Eg", "relative_intensity": null, "raman_active": true, "kinetic_energy": "F 100%"}, {"frequency_cm-1": 208, "symmetry": "Eu (⊥ c)", "relative_intensity": 6, "raman_active": false, "kinetic_energy": "F 92%"}, {"frequency_cm-1": 235, "symmetry": "Au (∥ c)", "relative_intensity": 15, "raman_active": false, "kinetic_energy": "F 49%, Ga 49%"}, {"frequency_cm-1": 239, "symmetry": "Eu (⊥ c)", "relative_intensity": 11, "raman_active": false, "kinetic_energy": "Ga 44%, Rh 28%, F 27%"}, {"frequency_cm-1": 257, "symmetry": "Au (∥ c)", "relative_intensity": 2, "raman_active": false, "kinetic_energy": "F 72%, Rh 27%"}, {"frequency_cm-1": 269, "symmetry": "Ag", "relative_intensity": null, "raman_active": true, "kinetic_energy": "F 100%"}, {"frequency_cm-1": 287, "symmetry": "Ag", "relative_intensity": null, "raman_active": true, "kinetic_energy": "F 100%"}, {"frequency_cm-1": 324, "symmetry": "Eg", "relative_intensity": null, "raman_active": true, "kinetic_energy": "F 100%"}, {"frequency_cm-1": 401, "symmetry": "Au (∥ c)", "relative_intensity": 0, "raman_active": false, "kinetic_energy": "F 56%, Ga 23%, Rh 21%"}, {"frequency_cm-1": 406, "symmetry": "Eu (⊥ c)", "relative_intensity": 27, "raman_active": false, "kinetic_energy": "F 56%, Rh 23%, Ga 21%"}, {"frequency_cm-1": 532, "symmetry": "Eg", "relative_intensity": null, "raman_active": true, "kinetic_energy": "F 100%", "motion": "stretches Rh–F and Ga–F"}, {"frequency_cm-1": 536, "symmetry": "Au (∥ c)", "relative_intensity": 65, "raman_active": false, "kinetic_energy": "F 83%", "motion": "stretches Rh–F and Ga–F"}, {"frequency_cm-1": 548, "symmetry": "Eu (⊥ c)", "relative_intensity": 100, "raman_active": false, "kinetic_energy": "F 85%", "motion": "stretches Rh–F and Ga–F"}, {"frequency_cm-1": 637, "symmetry": "Ag", "relative_intensity": null, "raman_active": true, "kinetic_energy": "F 100%", "motion": "stretches Rh–F and Ga–F"}]}, "ground_state": {"method": "r²SCAN", "program": "dft", "energy_above_hull_meV_per_atom": 25, "magnetic_order": "none"}, "notes_on_the_results": {"notes": ["The Born charges, as means over directions and each element's atoms, are 3.61 for Ga, 2.90 for Rh and −1.09 for F. A line's dipole needn't follow from the mean Born charges, since their principal values run from −2.12 to −0.52 for F."]}, "run_times": {"this_property": ["r²SCAN DFPT Γ-point phonons, permittivity and Born charges with their ground state (8 atoms, 196 k-points, further k-points of its own for the field's response): 21 s on 16 vCPUs (Intel Xeon)."]}}